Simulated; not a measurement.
{"formula": "Si2BAs", "space_group": "I-42d", "property": "surface energy and band edges", "of": {"face": "(1 0 1)", "terminations": ["Si, with As at 0.57 Å beneath it as cut", "As, with Si at 0.85 Å beneath it as cut"]}, "method": {"name": "r²SCAN on a slab, with HSE06 for the band edges that are marked so", "program": "dft", "known_error": "In our tests on ten faces, ionisation energies were on average 0.4 eV off in HSE06 and 0.8 in r²SCAN, and up to 1.1 and 1.7 too low (MgO), and seven faces' affinities 0.3 and 0.4 eV off on average, and up to 0.9 and 1.2; the surface energy is untested."}, "notes": ["The cut breaks 10.5 Si–As (2.39 Å) and 3.5 Si–B (2.03 Å) bonds per nm², for the two new faces together.", "The slab's two sides differ, so its energy and stress are their means, and any pair of numbers is in the order of the terminations.", "The slab is bare and stoichiometric. A learned potential (PET-OMat) chose its cut and starting positions, from which r²SCAN relaxed it, with its middle held. A reconstruction may have been missed."], "caution": "Some of these results are doubtful; see the notes after them.", "values": {"mean_surface_energy_J_per_m2": 1.5, "ionisation_energy_eV": [4.76, 5.25], "electron_affinity_eV": [4.49, 4.98], "ionisation_energy_hse06_eV": [4.93, 5.45], "electron_affinity_hse06_eV": [4.3, 4.82], "mean_tensile_surface_stress_averaged_over_directions_N_per_m": 2.7, "outer_atoms_move_out_from_slab_middle_A": [{"Si": -0.69}, {"As": 0.03}]}, "structure": {"cell": {"a": 5.085, "c": 10.043}, "sites": [["Si", "8d", 0.188, 0.25, 0.125], ["B", "4a", 0, 0, 0], ["As", "4b", 0, 0, 0.5]], "relaxed_in": "r²SCAN", "starting_structure": "a calculated one from the Alexandria database", "slab": {"atoms": 40, "thickness_A": 22.7, "surface_cell": {"a": 5.08, "b": 6.18, "gamma": 114.3}}}, "ground_state": {"method": "r²SCAN", "program": "dft", "energy_above_hull_meV_per_atom": 20, "magnetic_order": "none"}, "notes_on_the_results": {"notes": ["Relaxing moves Si atoms by up to 1.1 Å, so the values are of a face that has rearranged, and may no longer end as it was cut.", "Another cut of this face gives 1.5 J/m², as the mean of its two sides.", "Another cut of this face gives 1.54 J/m².", "The remaining notes are on the crystal's structure and ground state.", "In r²SCAN, a gap as narrow as this crystal's is often half the real one, or less."]}, "run_times": {"this_property": ["The learned potential PET-OMat, first guess at the structure, which DFT may not use (8 atoms): 9 s on 4 vCPUs (Intel Xeon).", "The learned potential PET-OMat, screening and relaxations of candidate slabs, 3 runs (at most 128 atoms): from 60 s (1 face) to 5.8 min (13 faces) on 16 vCPUs (AMD EPYC), summing to 8.1 min.", "r²SCAN single point, 24 runs: from 11 s (48 atoms, 6 k-points, cell with vacuum) to 2.4 min (64 atoms, 66 k-points, cell with vacuum) on 16 vCPUs (AMD EPYC), summing to 18 min.", "r²SCAN single point, 11 runs: from 11 s (8 atoms, 252 k-points) to 87 s (8 atoms, 1,656 k-points) on 4 vCPUs (AMD EPYC), summing to 5.5 min.", "r²SCAN relaxation in a fixed cell, 14 runs (cell with vacuum): from 19 s (32 atoms, 16 k-points, 5 steps) to 2.7 min (64 atoms, 32 k-points, 6 steps) on 16 vCPUs (AMD EPYC), summing to 12 min.", "r²SCAN single point with band energies, 5 runs (cell with vacuum): from 40 s (48 atoms, 20 k-points, bands at 16 k-points) to 89 s (80 atoms, 15 k-points, bands at 17 k-points) on 16 vCPUs (AMD EPYC), summing to 5.7 min.", "r²SCAN single point with band energies (8 atoms, 147 k-points, bands at 1 k-point): 6 s on 4 vCPUs (AMD EPYC).", "HSE06 single point with band energies, 2 runs (8 atoms, 147 k-points, bands at 3 k-points): 18 to 21 s each on 16 vCPUs (AMD EPYC).", "HSE06 single point, 6 runs (cell with vacuum): from 39 s (24 atoms, 12 k-points) to 1.9 min (48 atoms, 8 k-points) on 16 vCPUs (AMD EPYC), summing to 7.6 min.", "Together these used 14 vCPU-hours.", "These runs were for 6 cuts of its faces together."]}}